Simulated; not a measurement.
{"formula": "VMn2As", "space_group": "Fm-3m", "property": "magnetic ground state among collinear orders", "method": {"name": "r²SCAN", "program": "dft", "known_error": "On metals of V to Ni other than oxides and halides in our tests, it told rightly whether a magnet has a net moment or is an antiferromagnet in 82 of 96, made strong magnets' net moments 14% too large on average, and gave moments to 13 of 22 that have no magnetic order. Its competing phases and elements may have used any of our builds. Put on one zero, their energies agreed within 0.13 meV per atom in nine of ten, but about one magnetic run in fifty ended in another state."}, "notes": ["The moments are spins alone, and a site's is that within a sphere whose radius is about 0.4 of its atom's shortest bond.", "Moments that are too large can reverse the polarisation's sign, as they do in iron.", "In our tests r²SCAN made most magnetic metals' net moments too large, a few by over half. A weak moment can be several times too large, and even a large one may not be real.", "r²SCAN's large moments on Mn made several metals' volumes over 5% too large in our tests."], "caution": "Some of these results are doubtful; see the notes after them.", "values": {"magnetic_order": "ferrimagnetic", "kind_of_order_is_decided_in_this_method": true, "net_moment_μB_per_formula_unit": 4.26, "magnetisation_T": 0.87, "site_moments_μB": {"V": -2.29, "Mn": 3.45}, "spin_polarisation_at_fermi_level_percent": -71, "list_of_orders": [{"order": "the ground state's order (spins opposed in all of the Mn–V pairs at 2.65 Å and none of the Mn–Mn pairs at 3.05 Å)", "energy_meV_per_magnetic_atom": 0}, {"order": "spins opposed in 2/3 of the Mn–Mn pairs at 3.05 Å (no moment on V)", "energy_meV_per_magnetic_atom": 197}, {"order": "spins opposed in half of the Mn–V pairs at 2.65 Å and 1/3 of the Mn–Mn pairs at 3.05 Å (0.4 μB on V)", "energy_meV_per_magnetic_atom": 201}]}, "structure": {"cell": {"a": 6.112}, "sites": [["V", "4a", 0, 0, 0], ["Mn", "8c", 0.25, 0.25, 0.25], ["As", "4b", 0.5, 0.5, 0.5]], "relaxed_in": "r²SCAN", "starting_structure": "a calculated one from the Alexandria database"}, "ground_state": {"method": "r²SCAN", "program": "dft", "energy_above_hull_meV_per_atom": 273}, "notes_on_the_results": {"notes": ["By their coarse meshes of k-points, the list's energies can be several meV off.", "The polarisation is averaged over about 0.1 eV, and is negative since it favours the minority spin.", "Spins are opposed in all of the Mn–V pairs at 2.65 Å and in none of the Mn–Mn pairs at 3.06 Å.", "This is the lowest state found from seven collinear starts. The list's distances and energies, per V or Mn atom, are from rougher runs with fewer k-points, on the structure relaxed from parallel spins. Some spins of a parallel start turned over by themselves, so there is no relaxed parallel state to compare with. The list leaves out further states, from +224 up."]}}